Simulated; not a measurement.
{"formula": "PtSe2F", "space_group": "P-1", "property": "relaxed structure and formation energy", "method": {"name": "r²SCAN+rVV10", "program": "dft", "known_error": "On layered crystals in our tests, it missed measured formation enthalpies by 0.08 eV per atom and volumes by 1.9% on average. Its competing phases and elements may have used any of our builds. Put on one zero, their energies agreed within 0.13 meV per atom in nine of ten, but about one magnetic run in fifty ended in another state."}, "notes": ["A learned potential took the relaxation's first steps, and DFT finished it. No distortion of lower symmetry was looked for, except any that an order of spins or orbitals brings, so the crystal may be unstable against one.", "The values with spin–orbit coupling rest on a further run, with no atom moved. All the others leave it out.", "The hull is built from a list of measured and predicted phases of these elements, in the same method. Most of those were relaxed by a learned potential and then loosely by DFT, which in a few left the potential's cell as it was.", "In our tests the cohesive energies of 22 transition metals missed by 0.4 eV per atom on average, and a compound carries its elements' errors in proportion.", "A label such as Pt1 counts that element's sites, in the structure's order.", "The formation energy is relative to fcc Pt, trigonal Se and F₂ molecules.", "Our list of phases has no other structure of this formula, so none was compared."], "caution": "Some of these results are doubtful; see the notes after them.", "structure": {"cell": {"a": 3.76, "b": 6.542, "c": 6.326, "alpha": 82.42, "beta": 80.27, "gamma": 85.69}, "sites": [["Pt", "1a", 0, 0, 0], ["Pt", "1e", 0.5, 0.5, 0], ["Se", "2i", 0.0178, 0.3398, 0.7764], ["Se", "2i", 0.4224, 0.151, 0.2022], ["F", "2i", 0.2155, 0.7145, 0.443]], "relaxed_in": "r²SCAN+rVV10", "before_relaxation": {"source": "a calculated one from the Alexandria database", "space_group": "P-1", "cell": {"a": 3.82, "b": 6.662, "c": 6.823, "alpha": 82.88, "beta": 81.09, "gamma": 85.17}, "sites": [["Pt", "1a", 0, 0, 0], ["Pt", "1e", 0.5, 0.5, 0], ["Se", "2i", 0.013, 0.3376, 0.7918], ["Se", "2i", 0.4261, 0.1548, 0.183], ["F", "2i", 0.2121, 0.7139, 0.42]]}}, "values": {"formation_energy_eV_per_atom": -0.755, "energy_above_hull_meV_per_atom": 115, "cohesive_energy_eV_per_atom": 3.86, "band_gap_eV": 0.35, "gap_is_direct": false, "least_direct_gap_eV": 0.78, "density_g_per_cm3": 8.14, "volume_Å3_per_atom": 18.98, "magnetic_order": "none", "formation_energy_with_spin_orbit_eV_per_atom": -0.745, "band_gap_with_spin_orbit_eV": 0.28, "least_direct_gap_with_spin_orbit_eV": 0.72, "dimensions_of_bonding": 2, "is_polar": false, "nearest_neighbours_Å": {"Se–F": 1.85, "Pt–Se": 2.46}, "neighbours": {"Pt1": "6 Se (2 at 2.47 and 4 at 2.53 Å) [PtSe₆ octahedron, angles 84 to 96°]", "Pt2": "6 Se (2 at 2.46, 2 at 2.48 and 2 at 2.82 Å)", "Se1": "1 F at 1.85 Å and 3 Pt (1 at 2.46, 1 at 2.47 and 1 at 2.82 Å)", "Se2": "3 Pt (1 at 2.48 and 2 at 2.53 Å)", "F": "1 Se at 1.85 Å"}, "shortest_distances_of_other_pairs_Å": {"Pt–Pt": 3.65}, "lowest_mixture_of_other_formulas": [{"formula": "PtSe2", "space_group": "P-3m1", "share_of_atoms": 0.594, "formation_energy_eV_per_atom": -0.443, "structure_is_from": "the Materials Project"}, {"formula": "SeF4", "space_group": "P2_12_12_1", "share_of_atoms": 0.312, "formation_energy_eV_per_atom": -1.834, "structure_is_from": "the Materials Project"}, {"formula": "Pt5Se4", "space_group": "P2_1/c", "share_of_atoms": 0.094, "formation_energy_eV_per_atom": -0.362, "structure_is_from": "the Materials Project"}], "energy_above_that_mixture_meV_per_atom": 115}, "notes_on_the_results": {"notes": ["With a gap as narrow as this crystal's, r²SCAN+rVV10 can put the wrong valley lowest, as it does in Ge.", "The strongest bonds, judged by their lengths, form layers, and the shortest contact between those is Se–F at 3.06 Å.", "No moments survive from a start with parallel spins.", "The band gap is indirect, from a point near k = (0.09, 0.45, −0.06) to the zone-boundary point k = (0.5, 0, 0.5). The least direct gap lies at the zone-boundary point k = (0.5, 0, 0.5). Here k is in the reciprocal axes of the conventional cell.", "In r²SCAN+rVV10, a gap as narrow as this crystal's is often half the real one, or less."]}, "run_times": {"relaxation_and_ground_state": ["The learned potential PET-MAD, first guess at the structure, which DFT may not use (8 atoms): 13 s on 4 vCPUs (AMD EPYC).", "r²SCAN+rVV10 single point, 4 runs (8 atoms): from 9 s (80 k-points, light settings) to 15 s (60 k-points, spin-polarised) on 4 vCPUs (AMD EPYC), summing to 49 s.", "r²SCAN+rVV10 single point (8 atoms, 320 k-points): 8 s on 16 vCPUs (AMD EPYC).", "r²SCAN+rVV10 relaxation, 2 runs (8 atoms): 18 s (270 k-points, 6 steps) and 22 s (128 k-points, 10 steps) on 16 vCPUs (AMD EPYC).", "r²SCAN+rVV10 single point with band energies, 2 runs (8 atoms, 160 k-points): 7 s (bands at 15 k-points) and 11 s (bands at 428 k-points) on 16 vCPUs (AMD EPYC).", "r²SCAN+rVV10+SOC single point with band energies (8 atoms, 80 k-points, bands at 14 k-points): 11 s on 16 vCPUs (AMD EPYC).", "Together these used 25 vCPU-minutes."]}}